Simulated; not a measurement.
{"formula": "ZnMnGeO4", "space_group": "Pnma", "property": "magnetocrystalline anisotropy and orbital moments", "method": {"name": "r²SCAN with spin–orbit coupling, in the projected form, by second variation, without the spins' canting", "program": "dft", "known_error": "On insulators with first-row d³ or high-spin d⁵ ions in our tests, it missed the measured anisotropy by up to 0.35 meV per magnetic atom. On eight of those in the DFT code, second variation missed by up to 0.13 meV, which was half of that crystal's measured value, and gave the wrong sign for one with a tiny anisotropy. r²SCAN has no unique form for spins that can tilt. On 60 random magnets with small cells, in the DFT code but with older PAW data and coarser k-meshes, the spin–orbit part in its multicollinear form, which we trust less, differed from the projected form's by a median of 21%, and had the other sign for 6."}, "notes": ["In the calculated order, spins are opposed in all of the Mn–Mn pairs at 4.01 Å and in none at 4.97 Å. The real crystal's pattern can be another.", "Spin–orbit coupling is added to the collinear state by second variation. In r²SCAN the spin moments within atomic spheres are Mn ±4.20 μB. This calculation leaves out the U, so its moments and gap differ from the ground state's. Without spin–orbit coupling, and on a rough k-mesh, the gap is about 1.2 eV.", "The anisotropy is for 0 K, and includes the dipolar energy. We haven't tested the orbital moments against measurements.", "The remaining notes are on the crystal's structure and ground state.", "In our tests on oxides of divalent Mn or Ni, the gap in r²SCAN with a U was mostly too narrow, by up to 1.8 eV.", "r²SCAN+U can choose the wrong magnetic order, or give one to a crystal that really has none."], "caution": "Some of these results are doubtful; see the notes after them.", "values": {"anisotropy_constant_MJ_per_m3": 0.032, "anisotropy_energy_meV_per_magnetic_atom": 0.017, "easy_axis": "a", "hard_axis": "b", "direction_is_clear_of_the_known_error": false, "orbital_moments_μB": {"spins along a": {"Mn": 0.002}, "spins along c": {"Mn": 0.002}}}, "structure": {"cell": {"a": 10.696, "b": 6.187, "c": 4.971}, "sites": [["Zn", "4a", 0, 0, 0], ["Mn", "4c", 0.2231, 0.25, 0.489], ["Ge", "4c", 0.4094, 0.25, 0.9307], ["O", "4c", 0.0577, 0.25, 0.7363], ["O", "4c", 0.4115, 0.25, 0.2805], ["O", "8d", 0.1596, 0.5255, 0.2686]], "relaxed_in": "r²SCAN+U (U = 1.7 eV on Mn)", "starting_structure": "a calculated one from the Materials Project"}, "ground_state": {"method": "r²SCAN+U", "program": "dft", "energy_above_hull_meV_per_atom": 23, "magnetic_order": "antiferromagnetic"}, "notes_on_the_results": {"notes": ["The easiest direction comes out as a. Spins along c cost 0.0165 meV per magnetic atom more, and along b, the hardest, 0.0615. The barrier between the first two is K = 0.0322 MJ/m³. K is less than semilocal functionals usually miss by in an insulator, so which direction is easier isn't settled.", "In meV per magnetic atom, the energy along c less that along a is made of −0.0013 from spin–orbit coupling in second variation and +0.0178 from the dipolar fields between the atoms (without a sample's shape). Half the change in each element's spin–orbit energy is Zn +0.0013, Mn +0.0052, Ge −0.0043, O −0.0030. That splits what two elements cause together equally between them, and would add up to the first part if second order were exact.", "Orbital moments are means over a site's atoms, projected on orthogonalised (Löwdin) atomic orbitals, in second variation, and positive where parallel to the atom's spin.", "The elements' parts nearly cancel, so second variation may be far off a self-consistent result.", "The dipolar part is summed over the spin density of the run without spin–orbit coupling. It leaves out each atom's field on itself, taking an atom to be all the points that lie nearest to it. With touching spheres as the atoms, it would be +0.0124 meV per magnetic atom, in place of +0.0178.", "In its projected form, r²SCAN sees the spin density only along the direction that is being tested, so a tilt of the spins away from that direction has no exchange field. Symmetry lets the spins cant when they lie along some of these directions. The projected form leaves out the energy of that canting, which can exceed the whole anisotropy, and reverse its sign. Second variation in the multicollinear form, which includes canting but can also give an ion a false anisotropy, above all one of spin ½, would make the whole energy along c less that along a +0.0192 meV per magnetic atom, in place of +0.0165.", "The finest k-mesh has 256 points, with a smearing of 0.05 eV. The directions are compared by their free energies at that smearing. The PAW data and the cutoff, of 594 eV, are the defaults of the DFT code."]}, "run_times": {"this_property": ["r²SCAN single point (28 atoms, 32 k-points, spin-polarised): 53 s on 4 vCPUs (Intel Xeon).", "NumPy and SciPy, dipolar sum over the spin density: 37 s on 4 vCPUs (Intel Xeon).", "r²SCAN single point with force-theorem magnetic anisotropy, continued from the converged state, 3 runs (28 atoms, 32 k-points, spin-polarised): from 2.6 min to 9.3 min (256-point k-mesh for the non-self-consistent bands) on 4 vCPUs (Intel Xeon), summing to 20 min.", "Together these used 86 vCPU-minutes."]}}